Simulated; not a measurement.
{"formula": "Mg2PdPt", "space_group": "Cmmm", "property": "Bader charges", "method": {"name": "r²SCAN, with Bader's analysis of the density", "program": "our DFT code", "known_error": "In our tests on over 100 crystals, our DFT code's and VASP's mean charges of an element differed by 0.01 e in the median, and by about 0.3 e at most, in perchlorates, where our DFT code's match a calculation with all the electrons."}, "notes": ["A Bader charge is not an oxidation state: in a salt it's usually smaller, and in an alloy it also counts how the atoms share the space.", "Our own script averages the atoms' charges, and gives any maximum of the density on a bond between two like atoms of a non-metal or metalloid to those atoms.", "Electrons between the atoms, as in an electride, count as an atom's unless the density has a maximum there.", "The values leave out spin–orbit coupling."], "values": {"mean_charges_e": {"Mg": 1.6, "Pd": -1.33, "Pt": -1.88}, "mean_basin_volumes_Å3": {"Mg": 5.3, "Pd": 23.9, "Pt": 27.6}}, "structure": {"cell": {"a": 6.054, "b": 6.821, "c": 3.008}, "sites": [["Mg", "4e", 0.25, 0.25, 0], ["Pd", "2c", 0.5, 0, 0.5], ["Pt", "2d", 0, 0, 0.5]], "relaxed_in": "r²SCAN", "starting_structure": "a calculated one from the Open Quantum Materials Database"}, "ground_state": {"method": "r²SCAN", "program": "our DFT code", "energy_above_hull_meV_per_atom": 0, "magnetic_order": "none"}, "run_times": {"this_property": ["Our DFT code, r²SCAN single point with Bader charges (4 atoms, 3,388 k-points): 27 s on 4 vCPUs (AMD EPYC)."]}}